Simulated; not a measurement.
{"formula": "MnRh4In3", "space_group": "P4/mmm", "property": "Bader charges", "method": {"name": "r²SCAN, with Bader's analysis of the density", "program": "our DFT code", "known_error": "In our tests on over 100 crystals, our DFT code's and VASP's mean charges of an element differed by 0.01 e in the median, and by about 0.3 e at most, in perchlorates, where our DFT code's match a calculation with all the electrons."}, "notes": ["A Bader charge is not an oxidation state: in a salt it's usually smaller, and in an alloy it also counts how the atoms share the space.", "Our own script averages the atoms' charges, and gives any maximum of the density on a bond between two like atoms of a non-metal or metalloid to those atoms.", "Electrons between the atoms, as in an electride, count as an atom's unless the density has a maximum there.", "The remaining notes are on the crystal's structure and ground state.", "r²SCAN can give a metal moments that are too large, or that the real one lacks, and can choose the wrong order."], "structure": {"cell": {"a": 4.474, "c": 6.338}, "sites": [["Mn", "1a", 0, 0, 0], ["Rh", "4i", 0, 0.5, 0.2471], ["In", "1b", 0, 0, 0.5], ["In", "1c", 0.5, 0.5, 0], ["In", "1d", 0.5, 0.5, 0.5]], "relaxed_in": "r²SCAN", "starting_structure": "a calculated one from the Alexandria database"}, "values": {"mean_charges_e": {"Mn": 0.86, "Rh": -0.72, "In": 0.67}, "mean_basin_volumes_Å3": {"Mn": 11.2, "Rh": 17.9, "In": 14.6}}, "ground_state": {"method": "r²SCAN", "program": "our DFT code", "energy_above_hull_meV_per_atom": 0, "magnetic_order": "ferromagnetic"}, "run_times": {"this_property": ["Our DFT code, r²SCAN single point with Bader charges (8 atoms, 784 k-points, spin-polarised): 84 s on 4 vCPUs (AMD EPYC)."]}}